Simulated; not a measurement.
{"formula": "BeGeSb2", "space_group": "I-42d", "property": "relaxed structure and formation energy", "method": {"name": "r²SCAN+rVV10", "program": "dft", "known_error": "On compounds with a large volume per atom in our tests, it missed measured formation enthalpies by 0.06 eV per atom and volumes by 1.7% on average. Its competing phases and elements may have used one too. Put on one zero, their energies agreed within 0.13 meV per atom in nine of ten, but about one magnetic run in fifty ended in another state."}, "notes": ["A learned potential took the relaxation's first steps, and DFT finished it. No distortion of lower symmetry was looked for, except any that an order of spins or orbitals brings, so the crystal may be unstable against one.", "The values with spin–orbit coupling rest on a further run, with no atom moved. All the others leave it out.", "The hull is built from a list of measured and predicted phases of these elements, in the same method. Most of those were relaxed by a learned potential and then loosely by DFT, which in a few left the potential's cell as it was.", "The formation energy is relative to hcp Be, diamond Ge and rhombohedral Sb.", "Our list of phases has no other structure of this formula, so none was compared.", "With spin–orbit coupling a gap in r²SCAN+rVV10 is usually too narrow, so it needn't be nearer the real one than the gap without."], "caution": "Some of these results are doubtful; see the notes after them.", "values": {"formation_energy_eV_per_atom": 0.015, "energy_above_hull_meV_per_atom": 15, "cohesive_energy_eV_per_atom": 3.37, "band_gap_eV": 0.17, "gap_is_direct": false, "least_direct_gap_eV": 0.57, "density_g_per_cm3": 5.38, "volume_Å3_per_atom": 25.08, "magnetic_order": "none", "formation_energy_with_spin_orbit_eV_per_atom": 0.016, "band_gap_with_spin_orbit_eV": 0.0, "dimensions_of_bonding": 3, "is_polar": false, "nearest_neighbours_Å": {"Be–Sb": 2.44, "Ge–Sb": 2.64}, "neighbours": {"Be": "4 Sb at 2.44 Å [tetrahedron]", "Ge": "4 Sb at 2.64 Å [tetrahedron]", "Sb": "2 Be at 2.44 Å and 2 Ge at 2.64 Å"}, "shortest_distances_of_other_pairs_Å": {"Sb–Sb": 3.89}, "lowest_mixture_of_other_formulas": [{"formula": "Sb", "share_of_atoms": 0.5}, {"formula": "Be", "share_of_atoms": 0.25}, {"formula": "Ge", "share_of_atoms": 0.25}], "energy_above_that_mixture_meV_per_atom": 15}, "structure": {"cell": {"a": 5.845, "c": 11.744}, "sites": [["Be", "4a", 0, 0, 0], ["Ge", "4b", 0, 0, 0.5], ["Sb", "8d", 0.22, 0.25, 0.125]], "relaxed_in": "r²SCAN+rVV10", "before_relaxation": {"source": "a calculated one from the Alexandria database", "space_group": "I-42d", "cell": {"a": 5.91, "c": 11.886}, "sites": [["Be", "4a", 0, 0, 0], ["Ge", "4b", 0, 0, 0.5], ["Sb", "8d", 0.2167, 0.25, 0.125]]}}, "notes_on_the_results": {"notes": ["With a gap as narrow as this crystal's, r²SCAN+rVV10 can put the wrong valley lowest, as it does in Ge.", "The relaxed crystal is itself among the listed phases, one built by analogy with a form of BeGeAs₂.", "No moments survive from a start with parallel spins.", "The band gap is indirect, from Γ to a point near k = (0, 0, 0.89). The least direct gap lies at Γ. Here k is in the reciprocal axes of the conventional cell.", "With spin–orbit coupling it has no gap, as the valence and conduction bands touch.", "In r²SCAN+rVV10, a gap as narrow as this crystal's is often half the real one, or less."]}, "run_times": {"relaxation_and_ground_state": ["r²SCAN+rVV10 single point, 5 runs (8 atoms): from 6 s (75 k-points, light settings) to 13 s (75 k-points, spin-polarised) on 4 vCPUs (AMD EPYC), summing to 46 s.", "r²SCAN+rVV10 relaxation (8 atoms, 5×5×5 k-mesh, 5 steps): 12 s on 4 vCPUs (AMD EPYC).", "r²SCAN+rVV10 single point with band energies, 3 runs (8 atoms, 147 k-points): from 10 s (bands at 6 k-points) to 18 s (bands at 70 k-points) on 4 vCPUs (AMD EPYC), summing to 39 s.", "r²SCAN+rVV10+SOC single point with band energies (8 atoms, 75 k-points, bands at 10 k-points): 8 s on 16 vCPUs (AMD EPYC).", "Together these used 8.6 vCPU-minutes."]}}